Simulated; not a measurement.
{"formula": "Na6CrP4", "space_group": "P6_3mc", "property": "refractive index and optical absorption", "method": {"name": "r²SCAN by independent particles, moved to HSE06's gap, without excitons, local fields, phonons or spin–orbit coupling", "program": "dft", "known_error": "In our tests on 54 crystals with direct gaps over 1.2 eV, it missed the refractive index measured below the gap by 3% on average, while Abbe numbers were about a quarter too high, and absorption near the edge was often only half the measured."}, "notes": ["The onsets share the error of HSE06's gap. In our tests on eight compounds of Cr, Fe, Co or Ni without moments, HSE06's gap was always wider than the measured one, by 0.5 to 2.3 eV, about as much as it lay above plain r²SCAN's.", "Coordinates of k are in the reciprocal axes of the conventional cell.", "The remaining notes are on the crystal's structure and ground state.", "r²SCAN puts the magnetic metals Cr, Fe and Co too low in energy beside many of their compounds, so one that has been made can seem unstable, most of all where that element is among its competing phases."], "caution": "Some of these results are doubtful; see the notes after them.", "structure": {"cell": {"a": 8.973, "c": 7.037}, "sites": [["Na", "6c", 0.1465, 0.8535, 0], ["Na", "6c", 0.4699, 0.5301, 0.3177], ["Cr", "2b", "1/3", "2/3", 0.707], ["P", "2b", "1/3", "2/3", 0.018], ["P", "6c", 0.1988, 0.8012, 0.6081]], "relaxed_in": "r²SCAN", "starting_structure": "a calculated one from the Alexandria database"}, "values": {"refractive_index_at_long_wavelengths": 3.07, "electronic_permittivity": 9.43, "refractive_index_at_589_nm": 2.38, "refractive_index_at_589_nm_by_polarisation": {"across c": 2.47, "along c": 2.17}, "birefringence_at_long_wavelengths": 0.099, "birefringence_at_589_nm": 0.304, "abbe_number": null, "onset_of_direct_absorption_at_1_per_μm_eV": 1.15, "onset_above_band_gap_eV": 0.06, "onset_of_direct_absorption_at_10_per_μm_eV": 1.3, "direct_absorption_at_589_nm_per_μm": 19, "efficiency_of_an_ideal_solar_cell_0.5_μm_thick_by_direct_absorption_percent": 31.0}, "ground_state": {"method": "r²SCAN", "program": "dft", "energy_above_hull_meV_per_atom": 49, "magnetic_order": "none"}, "notes_on_the_results": {"notes": ["Every transition is moved up by 0.46 eV, which makes the least direct gap 1.15 eV, as in HSE06. The band gap in HSE06 is 1.09 eV, and without phonons nothing is absorbed between the two.", "The transition across r²SCAN's least direct gap, at a point near k = (0.5, 0, 0.39), is weak: its Kane energy 2|p|²/m is 0.08 eV, as a mean over polarisations (0.11 across c and 0.00 along c). That is summed over the 2 transitions within about 0.03 eV of the lowest. The first transition at that point whose mean Kane energy is 1 eV or more lies 2.54 eV higher.", "The polarisations' onsets lie close together: their spread, from where one reaches 1 per μm to where all do, is 0.03 eV.", "Up to 8 eV, the mean ε₂, smoothed by 0.1 eV, has peaks of 16 at 1.4 eV, 8.0 at 4.3 eV and 5.0 at 7.1 eV.", "Light of 589 nm lies above the direct gap, so the index there is the real part of a complex one, which we haven't tested and which can change fast with the wavelength. The mean index rises by 0.1474 from 656 to 486 nm, for an Abbe number of 9.3, which doesn't count, since the crystal absorbs at or near those wavelengths.", "Sunlight (AM1.5G) offers 44.4 mA/cm² above the band gap of 1.09 eV, of which a film 500 nm thick on a mirror, with no reflection at its front, absorbs 42.2 by direct transitions. With only the radiative loss of a perfect absorber with that gap, a film's efficiency would be 31.0%.", "The remaining notes are on the crystal's structure and ground state.", "At its size, the gap in r²SCAN is typically 20 to 40% too narrow, by our tests, and can be under half the real one."]}, "run_times": {"this_property": ["HSE06 single point with band energies (22 atoms, 36 k-points, bands at 5 k-points): 1.9 min on 16 vCPUs (Intel Xeon).", "r²SCAN single point with independent-particle optics (22 atoms, 80 k-points, 190 bands, k·p interpolation between the k-points): 3.2 min on 4 vCPUs (Intel Xeon).", "r²SCAN single point with independent-particle optics (22 atoms, 80 k-points, 1 k-point for the optics, 42 empty bands): 58 s on 4 vCPUs (Intel Xeon).", "Together these used 48 vCPU-minutes."]}}